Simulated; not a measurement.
{"formula": "TaIr2", "space_group": "C2/m", "property": "electric field gradients and quadrupole couplings", "method": {"name": "r²SCAN", "program": "dft", "known_error": "These runs use's own PAW data, which differ from the ground state's."}, "notes": ["The gradients are for atoms at rest. Vzz is the tensor's principal value of largest size. A coupling is the size of eQVzz/h, for the isotope's tabulated quadrupole moment Q (Stone, IAEA, INDC(NDS)-0833, 2021). A site's number counts its element's sites in the structure's order.", "Spin–orbit coupling is left out, which can move the gradients at and beside Ta and Ir. In our tests it moved some heavy elements' by next to nothing, and Bi's in Bi₂Se₃ by over half."], "caution": "Some of these results are doubtful; see the notes after them.", "structure": {"cell": {"a": 8.756, "b": 3.958, "c": 5.514, "beta": 105.92}, "sites": [["Ta", "4i", 0.3491, 0, 0.1918], ["Ir", "2a", 0, 0, 0], ["Ir", "2c", 0, 0, 0.5], ["Ir", "4i", 0.3281, 0, 0.682]], "relaxed_in": "r²SCAN", "starting_structure": "a calculated one from the Alexandria database"}, "values": {"sites": {"Ta": {"Vzz_1e21_V_per_m2": 5.16, "asymmetry": 0.11, "isotope": "181Ta", "quadrupole_coupling_size_MHz": 395, "highest_NQR_line_MHz": 84.6}, "Ir1": {"Vzz_1e21_V_per_m2": -2.07, "asymmetry": 0.04, "Vzz_axis": "towards a neighbouring Ta", "isotope": "191Ir", "quadrupole_coupling_size_MHz": 40.8, "highest_NQR_line_MHz": 20.4}, "Ir2": {"Vzz_1e21_V_per_m2": 8.75, "asymmetry": 0.52, "Vzz_axis": "along b", "isotope": "191Ir", "quadrupole_coupling_size_MHz": 173, "highest_NQR_line_MHz": 90.1}, "Ir3": {"Vzz_1e21_V_per_m2": -8.06, "asymmetry": 0.06, "Vzz_axis": "along a (towards a neighbouring Ta)", "isotope": "191Ir", "quadrupole_coupling_size_MHz": 159, "highest_NQR_line_MHz": 79.6}}}, "ground_state": {"method": "r²SCAN", "program": "dft", "energy_above_hull_meV_per_atom": 60, "magnetic_order": "none"}, "notes_on_the_results": {"notes": ["At Ir1, a coarser mesh of k-points changes the gradient by 6%.", "By Löwdin's projections in the DFT code, Ir1's d orbitals hold 7.92 electrons, and dxy + dx²−y² − (dxz + dyz)/2 − dz² is −0.04, with z along the axis of Vzz; Ir2's d orbitals hold 7.93 electrons, and dxy + dx²−y² − (dxz + dyz)/2 − dz² is +0.03, with z along the axis of Vzz; Ir3's d orbitals hold 7.92 electrons, and dxy + dx²−y² − (dxz + dyz)/2 − dz² is −0.03, with z along the axis of Vzz. These counts move charge from anions to cations, so they compare only between sites with like neighbours, and to about 0.03 electron. A positive imbalance makes Vzz more positive, but uneven p orbitals, which aren't counted, often outweigh it.", "The gradient at Ir1, Ir2 and Ir3 is less sure than the known error says.", "At Ta, a coarser mesh of k-points may change the gradient by up to a quarter, or by 0.04 × 10²¹ V/m² where it is small.", "The remaining notes are on the crystal's structure and ground state.", "The crystal lies 60 meV per atom above another structure of this formula, one from our own calculations in space group I4_1/amd."]}, "run_times": {"this_property": ["r²SCAN single point with electric field gradients (6 atoms, 4,500 k-points): 45 s on 16 vCPUs (Intel Xeon).", "r²SCAN single point with electric field gradients on a coarser k-mesh as a check (6 atoms, 2,160 k-points): 3.7 min on 4 vCPUs (Intel Xeon).", "r²SCAN single point (6 atoms, 972 k-points): 57 s on 4 vCPUs (Intel Xeon).", "Together these used 31 vCPU-minutes."]}}